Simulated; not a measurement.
{"formula": "C12H15ClO3S", "space_group": "C2", "property": "electric field gradients and quadrupole couplings", "method": {"name": "r²SCAN+rVV10", "program": "dft", "known_error": "In our tests on 74 crystals, 83 quadrupole couplings of various elements lay typically 10% from the measured ones, and within 25% four times in five, though small ones can be far off."}, "notes": ["The gradients are for atoms at rest. Vzz is the tensor's principal value of largest size. A coupling is the size of eQVzz/h, for the isotope's tabulated quadrupole moment Q (Stone, IAEA, INDC(NDS)-0833, 2021). A site's number counts its element's sites in the structure's order.", "Our tests had no ²H. Where water or a CH₃, NH₃ or NH₄ group turns, a measured coupling is an average, and can be far smaller.", "The remaining notes are on the crystal's structure and ground state.", "In a crystal of molecules, the gap in r²SCAN+rVV10 was typically 35 to 45% narrower than by G₀W₀ in our tests."], "caution": "Some of these results are doubtful; see the notes after them.", "structure": {"cell": {"a": 14.906, "b": 9.482, "c": 8.71, "beta": 93.88}, "sites": [["C", "4c", -0.0053, 0, 0.2331], ["C", "4c", 0.0125, 0.2523, 0.7454], ["C", "4c", 0.0479, 0.127, 0.8086], ["C", "4c", 0.0641, 0.2514, 0.354], ["C", "4c", 0.0708, 0.9968, 0.3348], ["C", "4c", 0.1054, 0.1238, 0.3926], ["C", "4c", 0.1288, 0.1311, 0.92], ["C", "4c", 0.1299, 0.6896, 0.1123], ["C", "4c", 0.1406, 0.5321, 0.0725], ["C", "4c", 0.148, 0.6645, 0.8574], ["C", "4c", 0.213, 0.5959, 0.6125], ["C", "4c", 0.2123, 0.705, 0.7379], ["H", "4c", 0.033, 0.9027, 0.8153], ["H", "4c", 0.047, 0.3511, 0.773], ["H", "4c", 0.0602, 0.7148, 0.1345], ["H", "4c", 0.0765, 0.4753, 0.0723], ["H", "4c", 0.0776, 0.6592, 0.8084], ["H", "4c", 0.0914, 0.3476, 0.4049], ["H", "4c", 0.1025, 0.8974, 0.3686], ["H", "4c", 0.1091, 0.1682, 1.0319], ["H", "4c", 0.1589, 0.0272, 0.9381], ["H", "4c", 0.1743, 0.7244, 0.2094], ["H", "4c", 0.1788, 0.2053, 0.8821], ["H", "4c", 0.1902, 0.4779, 0.1491], ["H", "4c", 0.1944, 0.8085, 0.6897], ["H", "4c", 0.2225, 0.4882, 0.6542], ["H", "4c", 0.2209, 0.2113, 0.2029], ["O", "4c", 0.1553, 0.7627, 0.9786], ["O", "4c", 0.1729, 0.5328, 0.9221], ["O", "4c", 0.2148, 0.2756, 0.5796], ["S", "4c", 0.2015, 0.1264, 0.5278], ["Cl", "4c", 0.1073, 0.5994, 0.4997]], "relaxed_in": "r²SCAN+rVV10", "starting_structure": "a measured one from the Crystallography Open Database"}, "values": {"sites": {"C1": {"Vzz_1e21_V_per_m2": 2.63, "asymmetry": 0.12}, "C2": {"Vzz_1e21_V_per_m2": 2.7, "asymmetry": 0.15}, "C3": {"Vzz_1e21_V_per_m2": 3.45, "asymmetry": 0.15}, "C4": {"Vzz_1e21_V_per_m2": 3.22, "asymmetry": 0.25}, "C5": {"Vzz_1e21_V_per_m2": 2.9, "asymmetry": 0.12}, "C6": {"Vzz_1e21_V_per_m2": -2.24, "asymmetry": 0.24}, "C7": {"Vzz_1e21_V_per_m2": 0.85, "asymmetry": 0.68}, "C8": {"Vzz_1e21_V_per_m2": 4.08, "asymmetry": 0.31}, "C9": {"Vzz_1e21_V_per_m2": 3.94, "asymmetry": 0.22}, "C10": {"Vzz_1e21_V_per_m2": 3.34, "asymmetry": 0.93}, "C11": {"Vzz_1e21_V_per_m2": 4.22, "asymmetry": 0.7}, "C12": {"Vzz_1e21_V_per_m2": -1.06, "asymmetry": 0.95}, "H1": {"Vzz_1e21_V_per_m2": 2.87, "asymmetry": 0.06, "isotope": "2H", "quadrupole_coupling_size_MHz": 0.199, "highest_NQR_line_MHz": 0.152}, "H2": {"Vzz_1e21_V_per_m2": 2.82, "asymmetry": 0.06, "isotope": "2H", "quadrupole_coupling_size_MHz": 0.195, "highest_NQR_line_MHz": 0.15}, "H3": {"Vzz_1e21_V_per_m2": 2.69, "asymmetry": 0.05, "isotope": "2H", "quadrupole_coupling_size_MHz": 0.186, "highest_NQR_line_MHz": 0.142}, "H4": {"Vzz_1e21_V_per_m2": 2.65, "asymmetry": 0.06, "isotope": "2H", "quadrupole_coupling_size_MHz": 0.183, "highest_NQR_line_MHz": 0.14}, "H5": {"Vzz_1e21_V_per_m2": 2.46, "asymmetry": 0.02, "isotope": "2H", "quadrupole_coupling_size_MHz": 0.17, "highest_NQR_line_MHz": 0.129}, "H6": {"Vzz_1e21_V_per_m2": 2.82, "asymmetry": 0.05, "isotope": "2H", "quadrupole_coupling_size_MHz": 0.195, "highest_NQR_line_MHz": 0.148}, "H7": {"Vzz_1e21_V_per_m2": 2.81, "asymmetry": 0.07, "isotope": "2H", "quadrupole_coupling_size_MHz": 0.194, "highest_NQR_line_MHz": 0.149}, "H8": {"Vzz_1e21_V_per_m2": 2.77, "asymmetry": 0.04, "isotope": "2H", "quadrupole_coupling_size_MHz": 0.191, "highest_NQR_line_MHz": 0.145}, "H9": {"Vzz_1e21_V_per_m2": 2.76, "asymmetry": 0.03, "isotope": "2H", "quadrupole_coupling_size_MHz": 0.191, "highest_NQR_line_MHz": 0.145}, "H10": {"Vzz_1e21_V_per_m2": 2.63, "asymmetry": 0.05, "isotope": "2H", "quadrupole_coupling_size_MHz": 0.182, "highest_NQR_line_MHz": 0.139}, "H11": {"Vzz_1e21_V_per_m2": 2.76, "asymmetry": 0.03, "isotope": "2H", "quadrupole_coupling_size_MHz": 0.191, "highest_NQR_line_MHz": 0.145}, "H12": {"Vzz_1e21_V_per_m2": 2.73, "asymmetry": 0.05, "isotope": "2H", "quadrupole_coupling_size_MHz": 0.189, "highest_NQR_line_MHz": 0.144}, "H13": {"Vzz_1e21_V_per_m2": 2.7, "asymmetry": 0.02, "isotope": "2H", "quadrupole_coupling_size_MHz": 0.187, "highest_NQR_line_MHz": 0.141}, "H14": {"Vzz_1e21_V_per_m2": 2.55, "asymmetry": 0.04, "isotope": "2H", "quadrupole_coupling_size_MHz": 0.177, "highest_NQR_line_MHz": 0.134}, "H15": {"Vzz_1e21_V_per_m2": 2.72, "asymmetry": 0.03, "isotope": "2H", "quadrupole_coupling_size_MHz": 0.188, "highest_NQR_line_MHz": 0.142}, "O1": {"Vzz_1e21_V_per_m2": -19.0, "asymmetry": 0.88, "isotope": "17O", "quadrupole_coupling_size_MHz": 11.8, "highest_NQR_line_MHz": 3.18}, "O2": {"Vzz_1e21_V_per_m2": -19.0, "asymmetry": 0.88, "isotope": "17O", "quadrupole_coupling_size_MHz": 11.8, "highest_NQR_line_MHz": 3.17}, "O3": {"Vzz_1e21_V_per_m2": 16.1, "asymmetry": 0.28, "isotope": "17O", "quadrupole_coupling_size_MHz": 9.97, "highest_NQR_line_MHz": 2.95}, "S": {"Vzz_1e21_V_per_m2": -18.4, "asymmetry": 0.21, "isotope": "33S", "quadrupole_coupling_size_MHz": 30.8, "highest_NQR_line_MHz": 15.5}, "Cl": {"Vzz_1e21_V_per_m2": 34.9, "asymmetry": 0.07, "Vzz_axis": "towards a neighbouring C", "isotope": "35Cl", "quadrupole_coupling_size_MHz": 68.9, "highest_NQR_line_MHz": 34.5}}}, "ground_state": {"method": "r²SCAN+rVV10", "program": "dft", "energy_above_hull_meV_per_atom": 225, "magnetic_order": "none"}, "notes_on_the_results": {"notes": ["Among the atoms of Cl, Vzz lies along 2 different directions.", "By Löwdin's projections, Cl's p orbital along the axis of Vzz holds 1.29 electrons, and the two across it 1.95 each on average. These counts move charge from anions to cations, so they compare only between sites with like neighbours, and to about 0.03 electron. In our tests such counts followed large changes of a gradient, but not always those of about 10%.", "Where the asymmetry is near 1, Vzz's sign and axis say little.", "The remaining notes are on the crystal's structure and ground state.", "Its volume ends 5% smaller than in the measured structure from which it began. The calculation leaves out thermal and zero-point expansion."]}, "run_times": {"this_property": ["r²SCAN+rVV10 single point with electric field gradients (64 atoms, 72 k-points): 19 s on 16 vCPUs (AMD EPYC).", "r²SCAN+rVV10 single point (64 atoms, 72 k-points): 45 s on 16 vCPUs (Intel Xeon).", "Together these used 17 vCPU-minutes."]}}